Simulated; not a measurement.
{"formula": "CsTlTiBr6", "space_group": "P312", "property": "refractive index and optical absorption", "method": {"name": "r²SCAN+rVV10 by independent particles, moved to HSE06's gap, without excitons, local fields, phonons or spin–orbit coupling", "program": "dft", "known_error": "In our tests on 54 crystals with direct gaps over 1.2 eV, it missed the refractive index measured below the gap by 3% on average, while Abbe numbers were about a quarter too high, and absorption near the edge was often only half the measured."}, "notes": ["If p, d or f levels of Tl form a band edge, spin–orbit coupling mixes them, which can brighten a weak or forbidden transition, though not one that parity forbids, and can shrink the spread between polarisations.", "The onsets share the error of HSE06's gap. We have no test on such crystals, and in our tests on other compounds of early transition metals HSE06 was usually wider than the measured gap, mostly an edge of absorption, by 0.4 to 1.0 eV.", "In our tests on five halides of Tl or Pb, HSE06's gap with the coupling was 0.4 to 1.0 eV narrower than the measured one.", "Coordinates of k are in the reciprocal axes of the conventional cell.", "The remaining notes are on the crystal's structure and ground state.", "The gap of a halide in r²SCAN+rVV10 is typically 25 to 35% too narrow, by our tests.", "With spin–orbit coupling a gap in r²SCAN+rVV10 is usually too narrow, so it needn't be nearer the real one than the gap without."], "caution": "Some of these results are doubtful; see the notes after them.", "values": {"refractive_index_at_long_wavelengths": 2.03, "electronic_permittivity": 4.14, "refractive_index_at_589_nm": 2.41, "refractive_index_at_589_nm_by_polarisation": {"across c": 2.57, "along c": 2.08}, "birefringence_at_long_wavelengths": 0.162, "birefringence_at_589_nm": 0.486, "abbe_number": null, "onset_of_direct_absorption_at_1_per_μm_eV": 2.43, "onset_above_band_gap_eV": 0.06, "onset_of_direct_absorption_at_10_per_μm_eV": 2.45, "direct_absorption_at_589_nm_per_μm": 0, "efficiency_of_an_ideal_solar_cell_0.5_μm_thick_by_direct_absorption_percent": 13.3}, "structure": {"cell": {"a": 7.806, "c": 6.743}, "sites": [["Cs", "1a", 0, 0, 0], ["Tl", "1d", "1/3", "2/3", 0.5], ["Ti", "1f", "2/3", "1/3", 0.5], ["Br", "6l", 0.4092, 0.0672, 0.7176]], "relaxed_in": "r²SCAN+rVV10", "starting_structure": "a calculated one from the Alexandria database"}, "ground_state": {"method": "r²SCAN+rVV10", "program": "dft", "energy_above_hull_meV_per_atom": 114, "magnetic_order": "none"}, "notes_on_the_results": {"notes": ["Every transition is moved up by 0.72 eV, which makes the least direct gap 2.43 eV, as in HSE06. The band gap in HSE06 is 2.37 eV, and without phonons nothing is absorbed between the two.", "The transition across r²SCAN+rVV10's least direct gap, at a point near k = (0.33, 0.33, 0.33), is weak: its Kane energy 2|p|²/m is 0.27 eV, as a mean over polarisations (0.40 across c and 0.00 along c). No transition at that point up to 3.0 eV higher has a mean Kane energy of 1 eV. But absorption is strong just above that gap, so the transition across the least direct gap doesn't describe the edge.", "Some polarisation reaches 1 per μm at 2.43 eV, and at 2.84 eV all of them do, a spread of 0.41 eV. By axis, it is first reached at 2.43 eV across c and 2.84 eV along c. In between, the strongest absorption falls back to 1.8 per μm, at 2.84 eV.", "Up to 9 eV, the mean ε₂, smoothed by 0.1 eV, has 5 peaks, of which the lowest in energy and the most prominent are 7.7 at 2.6 eV, 3.4 at 3.7 eV, 3.3 at 5.0 eV and 7.8 at 6.4 eV.", "The mean index rises by 0.8941 from 656 to 486 nm, for an Abbe number of 1.6, which doesn't count, since the crystal absorbs at or near those wavelengths.", "Sunlight (AM1.5G) offers 7.9 mA/cm² above the band gap of 2.37 eV, of which a film 500 nm thick on a mirror, with no reflection at its front, absorbs 7.0 by direct transitions. With only the radiative loss of a perfect absorber with that gap, a film's efficiency would be 13.3%.", "Spin–orbit coupling, which is left out, narrows the least direct gap by 0.12 eV, and may move the onsets by as much."]}, "run_times": {"this_property": ["HSE06 single point with band energies (9 atoms, 36 k-points, bands at 6 k-points): 32 s on 16 vCPUs (Intel Xeon).", "r²SCAN+rVV10 single point with independent-particle optics (9 atoms, 80 k-points, 103 bands, k·p interpolation between the k-points): 77 s on 4 vCPUs (Intel Xeon).", "r²SCAN+rVV10 single point with independent-particle optics (9 atoms, 80 k-points, 1 k-point for the optics, 25 empty bands): 52 s on 4 vCPUs (Intel Xeon).", "Together these used 17 vCPU-minutes."]}}